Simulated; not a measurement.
{"guest": "N", "face": "Rh(211)", "about": "N in place of Rh, from the face inwards. That bears on whether it gathers at the face of a growing film of Rh, or is buried in it. The face was cut from the crystal with a = 3.81 Å. It has (111) terraces three atoms wide, between (100) steps. In r²SCAN+rVV10 a thinner clean slab has a lower magnetic state, which isn't used.", "method": "Plane-wave PAW DFT in VASP 6.6.1, with its usual datasets at 450 eV. rev-vdW-DF2 made the structures, from the proposals of the learned potential PET-MAD. RPBE, BEEF-vdW and r²SCAN+rVV10 are single points on those, with all lengths scaled to each one's own lattice. The face is an ideal one, in a small cell with no other defect, and energies are electronic unless they say otherwise. The slab is Rh56, 10.0 Å thick with its lowest 16 atoms held, in a cell of 0.71 nm² by 23.6 Å. Its k-mesh is 3×3 for structures and 4×4 shifted for energies, which are extrapolated from a Gaussian smearing of 0.2 eV, and have a dipole correction. The slab's runs have no spin, and each state was tested for a magnet from one start in rev-vdW-DF2. Against rev-vdW-DF2's, lengths are +1.2% in RPBE, +1.2% in BEEF-vdW, -0.3% in r²SCAN+rVV10. The guest is counted from NH3 less 3/2 H2, in the gas, and the atom that it replaces from solid Rh.", "search": "One Rh atom was replaced in each of 4 of its planes. At each site, PET-MAD relaxed 32 starts up to 1.5 Å off the site, and DFT the lowest one or two that stayed within 2.4 Å of it and left the other atoms on theirs. Any structure in which whole planes of the film had slid was set aside, even if lower, since these values are for the unfaulted film. The guest may be lower between the atoms, on top of the face, or where a neighbour has filled the site, none of which is sought here, and nor is any barrier.", "known_errors": ["Our check against measurements, mostly quoted ones, had only lone atoms in pure metals, with no halogen and only two on a lattice site. It added the interstitials' zero-point energies. For the deepest H's energy against the enthalpy of solution in the bulk, in 14 cases (H), rev-vdW-DF2 was off by a mean 0.11 eV (24% of their mean size), and by 21% in the changes between them, which met our mark. The first figure is 42% in RPBE, 52% in BEEF-vdW and 23% in r²SCAN+rVV10. For the face's state against the deepest, beside the enthalpy of segregation, in 15 cases (C, S, Si and H), rev-vdW-DF2 was off by a mean 0.29 eV (23% of their mean size), and by 56% in the changes between them, which missed our mark. The first figure is 25% in RPBE, 25% in BEEF-vdW and 30% in r²SCAN+rVV10. Those on a lattice site were off by 0.70 eV (50%) and 0.75 eV (79%), against measurements that we had marked beforehand as weak.", "In random samples, the differences between a case's states and tops moved by a mean 0.01 eV (1% of their mean size) and at most 0.10 eV, in 174 cases, with two more k-points each way in rev-vdW-DF2. Lone atoms' formation energies then moved by a mean 0.01 eV (1% of their mean size) and at most 0.14 eV, in 171 cases. The Bader charges' grid wasn't tested.", "Our DFT code, a second code with its own datasets, differed on the energies between states and tops by a mean 0.02 eV (1% of their mean size) and at most 0.14 eV, in 122 cases, and in r²SCAN+rVV10 by a mean 0.02 eV (1% of their mean size) and at most 0.15 eV, in 122 cases. It didn't repeat the formation energies.", "On lattice sites, a larger slab moved those differences in rev-vdW-DF2 by a mean 0.11 eV (13% of their mean size) and at most 0.53 eV, in 18 cases, and the formation energies by a mean 0.09 eV (5% of their mean size) and at most 0.59 eV, in 20 cases.", "Between the atoms, a larger slab moved those differences in rev-vdW-DF2 by a mean 0.08 eV (4% of their mean size) and at most 0.37 eV, in 9 cases, and the formation energies by a mean 0.05 eV (4% of their mean size) and at most 0.20 eV, in 9 cases.", "With three times the starts, on the same potential, 1 of 119 states and 1 of 15 tops were new or over 0.05 eV lower."], "sites": [{"site_under_the_outermost_atoms_Å": 0.0, "the_guest_lies": "beside or over the vacancy, rather than in it", "formation_energy_eV": {"rev-vdW-DF2": 0.78, "RPBE": 1.17, "BEEF-vdW": 1.0, "r²SCAN+rVV10": 0.88, "range": "0.39 eV, 41% of their mean size", "signs": "agree"}, "energy_over_that_at_4.5_Å_eV": {"rev-vdW-DF2": -2.76, "RPBE": -2.54, "BEEF-vdW": -2.57, "r²SCAN+rVV10": -2.81, "range": "0.27 eV, 10% of their mean size", "signs": "agree"}, "in_rev-vdW-DF2": {"move_off_the_site_Å": 1.9, "height_over_the_clean_face's_outermost_atoms_Å": -0.55, "nearest_neighbours_Å": {"Rh": [1.93, 1.95, 1.96, 2.0]}, "bader_charge_e": -0.73, "largest_move_of_a_film_atom_Å": 0.13, "it_and_its_neighbours_Å": "N 0.00 0.00 -0.55; Rh -0.07 1.83 0.09; Rh 1.73 0.30 -1.37; Rh -0.06 -1.80 -1.34; Rh -0.92 0.65 -2.20"}}, {"site_under_the_outermost_atoms_Å": 0.7, "the_guest_lies": "beside or over the vacancy, rather than in it", "formation_energy_eV": {"rev-vdW-DF2": 2.13, "RPBE": 2.38, "BEEF-vdW": 2.17, "r²SCAN+rVV10": 2.26, "range": "0.25 eV, 11% of their mean size", "signs": "agree"}, "energy_over_that_at_4.5_Å_eV": {"rev-vdW-DF2": -1.4, "RPBE": -1.32, "BEEF-vdW": -1.4, "r²SCAN+rVV10": -1.43, "range": "0.11 eV, 8% of their mean size", "signs": "agree"}, "in_rev-vdW-DF2": {"move_off_the_site_Å": 1.34, "height_over_the_clean_face's_outermost_atoms_Å": -0.29, "nearest_neighbours_Å": {"Rh": [1.86, 1.86, 2.04]}, "bader_charge_e": -0.65, "largest_move_of_a_film_atom_Å": 0.26, "it_and_its_neighbours_Å": "N 0.00 0.00 -0.29; Rh -0.08 -1.82 0.08; Rh 1.77 0.45 0.08; Rh 0.64 -0.52 -2.15"}}, {"site_under_the_outermost_atoms_Å": 2.2, "the_guest_lies": "beside or over the vacancy, rather than in it", "formation_energy_eV": {"rev-vdW-DF2": 1.78, "RPBE": 2.0, "BEEF-vdW": 1.96, "r²SCAN+rVV10": 1.81, "range": "0.22 eV, 12% of their mean size", "signs": "agree"}, "energy_over_that_at_4.5_Å_eV": {"rev-vdW-DF2": -1.76, "RPBE": -1.7, "BEEF-vdW": -1.61, "r²SCAN+rVV10": -1.88, "range": "0.27 eV, 16% of their mean size", "signs": "agree"}, "in_rev-vdW-DF2": {"move_off_the_site_Å": 2.33, "height_over_the_clean_face's_outermost_atoms_Å": -0.28, "nearest_neighbours_Å": {"Rh": [1.94, 1.94, 1.99, 1.99]}, "bader_charge_e": -0.75, "largest_move_of_a_film_atom_Å": 0.07, "it_and_its_neighbours_Å": "N 0.00 0.00 -0.28; Rh -1.92 -0.21 -0.04; Rh -0.18 1.92 -0.04; Rh -0.13 -1.64 -1.39; Rh 1.58 0.45 -1.39"}}, {"site_under_the_outermost_atoms_Å": 4.5, "the_guest_lies": "beside or over the vacancy, rather than in it", "formation_energy_eV": {"rev-vdW-DF2": 3.54, "RPBE": 3.71, "BEEF-vdW": 3.57, "r²SCAN+rVV10": 3.69, "range": "0.17 eV, 5% of their mean size", "signs": "agree"}, "in_rev-vdW-DF2": {"move_off_the_site_Å": 2.04, "height_over_the_clean_face's_outermost_atoms_Å": -2.87, "nearest_neighbours_Å": {"Rh": [1.95, 1.96, 1.96, 1.98, 1.98]}, "bader_charge_e": -0.77, "largest_move_of_a_film_atom_Å": 0.18, "it_and_its_neighbours_Å": "N 0.00 0.00 -2.87; Rh 0.80 -0.66 -1.21; Rh -0.07 1.85 -2.21; Rh -1.82 -0.30 -2.21; Rh -0.08 -1.74 -3.80; Rh 1.69 0.42 -3.80"}}], "doubts": ["Some of these results are doubtful; see the notes after them."], "notes_on_the_results": {"doubts": ["The state at 0.0 Å isn't the lowest that was found. A structure with the guest over 2.4 Å from the site lies 0.18 eV lower, in rev-vdW-DF2 on the structures' mesh, and such structures weren't sought for themselves.", "The state at 0.7 Å isn't the lowest that was found. A structure with one of the film's atoms moved by over 1.5 Å lies 1.57 eV lower, in rev-vdW-DF2 on the structures' mesh, and such structures weren't sought for themselves.", "The state at 2.2 Å isn't the lowest that was found. A structure with one of the film's atoms moved by over 1.5 Å lies 0.25 eV lower, in rev-vdW-DF2 on the structures' mesh, and such structures weren't sought for themselves."]}, "run_times": ["rev-vdW-DF2 single points on a crystal at several volumes in VASP (1 atoms): 361 s on 16 vCPUs (AMD EPYC).", "RPBE single points on a crystal at several volumes in VASP (1 atoms): 28 s on 16 vCPUs (Intel Xeon).", "BEEF-vdW single points on a crystal at several volumes in VASP (1 atoms): 242 s on 16 vCPUs (Intel Xeon).", "r²SCAN+rVV10 single points on a crystal at several volumes in VASP (1 atoms): 82 s on 16 vCPUs (AMD EPYC).", "a search with the learned potential PET-MAD, 5 runs (56 atoms): 49 to 94 s each on 16 vCPUs (AMD EPYC, Intel Xeon).", "rev-vdW-DF2 relaxation of a slab in VASP, with the learned potential PET-MAD choosing the steps, 12 runs (56 atoms): 1,282 to 2,605 s each on 16 vCPUs (AMD EPYC, Intel Xeon).", "rev-vdW-DF2 single point on a slab in VASP, with Bader's charges by critic2, 6 runs (56 atoms): 771 to 1,223 s each on 16 vCPUs (AMD EPYC, Intel Xeon).", "RPBE, BEEF-vdW and r²SCAN+rVV10 single points on a slab in VASP, 5 runs (56 atoms): 3,254 to 5,958 s each on 16 vCPUs (AMD EPYC, Intel Xeon).", "rev-vdW-DF2 test for spin in VASP, 5 runs (56 atoms): 4,342 to 15,714 s each on 16 vCPUs (AMD EPYC, Intel Xeon).", "rev-vdW-DF2 relaxation of a molecule, and its single points in four functionals, in VASP, 2 runs (2 to 4 atoms): 132 to 197 s each on 16 vCPUs (AMD EPYC, Intel Xeon)."]}